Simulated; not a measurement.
{"formula": "Sr2ZrRh4Sb3", "space_group": "P-4m2", "property": "plasma frequency and Fermi velocity", "method": {"name": "r²SCAN", "program": "The DFT code and BoltzTraP2 26.3.1", "known_error": "In our tests on 28 metals, its plasma frequencies missed the measured ones by 13% in the median and were mostly too high, most of all in the magnets Fe and FeSn, at 1.7 and 2.6 times the measured."}, "notes": ["BoltzTraP2 interpolated the bands from 243 irreducible k-points. The sums over the Fermi surface are at 300 K, without spin–orbit coupling. The plasma frequency is Drude's, unscreened. All electrons are taken to have one mean free path λ, which isn't calculated. Correlations that make electrons heavier are left out."], "values": {"plasma_frequency_eV": 2.44, "rms_fermi_velocity_1e5_m_per_s": 3.16, "resistivity_times_mean_free_path_1e-16_ohm_m2": 28.7, "lowest_plasma_frequency_eV": 2.13, "highest_plasma_frequency_eV": 2.58, "resistivity_times_mean_free_path_along_best_axis_1e-16_ohm_m2": 26.9, "resistivity_times_mean_free_path_along_worst_axis_1e-16_ohm_m2": 33.1}, "structure": {"cell": {"a": 4.4, "c": 11.299}, "sites": [["Sr", "2g", 0, 0.5, 0.2586], ["Zr", "1a", 0, 0, 0], ["Rh", "1c", 0.5, 0.5, 0.5], ["Rh", "1d", 0, 0, 0.5], ["Rh", "2g", 0, 0.5, 0.8636], ["Sb", "1b", 0.5, 0.5, 0], ["Sb", "2g", 0, 0.5, 0.63]], "relaxed_in": "r²SCAN", "starting_structure": "a calculated one from the Alexandria database"}, "ground_state": {"method": "r²SCAN", "program": "dft", "energy_above_hull_meV_per_atom": 91, "magnetic_order": "none"}, "notes_on_the_results": {"notes": ["The plasma frequency is 2.58 eV in the ab plane and 2.13 along c, with a root mean square of 2.44. On their own k-mesh, these sums have 0.50 states per eV and atom at the Fermi level.", "The resistivity times λ is 26.9 × 10⁻¹⁶ Ω m² in the ab plane and 33.1 along c, with a harmonic mean of 28.7."]}, "run_times": {"this_property": ["r²SCAN single point with band energies (10 atoms, 196 k-points, bands at 45 k-points): 22 s on 4 vCPUs (AMD EPYC).", "r²SCAN single point with band energies, 4 runs (10 atoms, 196 k-points): from 11 s (bands at 105 k-points) to 46 s (bands at 320 k-points) on 16 vCPUs, summing to 1.9 min.", "BoltzTraP2, band interpolation and Boltzmann transport, 3 runs (10 atoms, 7 bands): from 3 s (105 irreducible k-points) to 4 s (243 irreducible k-points) on 4 vCPUs (Intel Xeon), summing to 11 s.", "Together these used 32 vCPU-minutes."]}}